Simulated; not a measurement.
{"material": "amorphous Hf₀.₇Sr₀.₃O₁.₇ on SiGe", "family": "amorphous insulators on silicon, germanium and other cubic channels", "design": {"channel": "SiGe", "host": "Hf", "guest": "Sr", "share": 0.3, "nitrogen": 0}, "what": "one periodic stack of amorphous Hf₀.₇Sr₀.₃O₁.₇ and SiGe(001), with two interfaces", "formula": "Hf30Sr13Ge44O89Si44", "method": "A stack is periodic, with two abrupt interfaces on SiGe(001), and has no native oxide, interlayer, hydrogen or fixed charge. The insulator has just enough extra anions to take the electrons of the faces' cut bonds. The channel is an unstrained, ordered cell of eight atoms, and not a random alloy. The insulator was melted and quenched between the faces by the learned potential PET-MAD, with every mass set to 25 u, under restraints that keep the channel whole, its back bonds free of anions, the anions apart and the film unpolarised. Then r²SCAN relaxed it for up to about eight steps at one k-point, with the channel's inner planes held, and lined up the two sides by the potentials at their atoms. The insulator's edges are medians over 6 cells of the glass alone, which PET-MAD quenched and r²SCAN relaxed. They are from PBE0 with 1/ε∞ of exact exchange, in one snapshot of PET-MAD's zero-point and 300 K vibrations. The channel's edges are HSE06's at r²SCAN's lattice, with the valence edge raised as spin–orbit coupling raises r²SCAN's. The code is our DFT code, but for the channel's lattice and spin–orbit shift and the glass's ε∞, which are VASP's.", "check_against_measurements": {"summary": "This method failed its check, against internal photoemission from one group on 12 channels and photoemission from seven groups on silicon. Between channels, a change in the insulator's conduction edge over the channel's valence edge was 0.68 eV off (root mean square), where 0.5 was allowed and predicting no change gives 0.70. A change of insulator was 0.69 eV off for electrons, against 0.64, and 0.87 for holes, against 0.92. Without silica, both were about twice as far off as predicting no change. Against internal photoemission, the conduction edges of insulators other than silica lay 0.5 eV too low on silicon, on average, and 0.5 eV too high on germanium. Barriers for holes were 0.7 eV too high on average, and Al₂O₃'s and HfO₂'s on silicon 0.9 to 2.3 eV too high. Nine of the alloy channels weren't compared, SiGe among them. The channel's gap, which the barrier for electrons subtracts, is unchecked, as are the density, the permittivity and the bonds.", "properties": {}}, "caveats": ["The potential feels no long-range field, and it sets where the ions near the interface end up, and so the interface's dipole. Melting eight pairs again in r²SCAN moved their mean barriers by up to 0.7 eV, and the standard errors leave that out.", "A stack has a gap if r²SCAN gives it over 0.3 eV at its one k-point. The others are averaged in, and the mean is unsound if they are the majority.", "By our own rule, a cell is partly crystallised if its cations' strongest Bragg peak is over half a perfect crystal's. Glassy ones have 0.15 to 0.4 of it, and some lie between.", "The hybrid's gaps of these glasses can miss those of real films by about 2 eV either way. Silica's is 9.9 eV against a measured 8.9 (Afanas'ev and Stesmans, 2000)."], "this_stack": {"electron_barrier_ev": 2.088, "hole_barrier_ev": 3.102, "r2scan_gap_at_one_k_point_ev": 1.098}, "mean_of_all_stacks": {"electron_barrier_ev": 2.19, "hole_barrier_ev": 2.999, "percent_with_a_gap": 90.0}, "partly_crystallised": false, "strongest_bragg_peak_of_the_cations": 0.26, "mean_atom_of_the_channel_faces": {"bonds_to_insulator_anions": 2.062, "bonds_to_insulator_cations": 0.0, "bonds_along_the_face": 0.0, "share_with_under_four_bonds": 0.0}, "largest_force_left_ev_angstrom": 0.076, "quench_ps": 13.8, "structure_from_learned_potential": {"lattice_angstrom": [[11.106, 0.0, 0.0], [0.0, 11.106, 0.0], [0.0, 0.0, 31.923]], "sites_fractional": [["Si", 0.986, 0.979, 0.4303], ["Ge", 0.2723, 0.2721, 0.4331], ["Si", 0.016, 0.5261, 0.4385], ["Ge", 0.2472, 0.7239, 0.4379], ["Si", 0.5297, 0.0143, 0.4403], ["Ge", 0.7358, 0.2318, 0.4354], ["Si", 0.4849, 0.4769, 0.441], ["Ge", 0.773, 0.7619, 0.4326], ["Si", 0.1181, 0.3804, 0.3938], ["Ge", 0.3861, 0.1186, 0.3946], ["Si", 0.1297, 0.8683, 0.3931], ["Ge", 0.3879, 0.6159, 0.3935], ["Si", 0.6192, 0.3741, 0.3939], ["Ge", 0.8789, 0.1231, 0.3902], ["Si", 0.6235, 0.8766, 0.3931], ["Ge", 0.8872, 0.6233, 0.3894], ["Si", 0.0042, 0.2517, 0.3489], ["Ge", 0.2498, 0.0004, 0.3502], ["Si", 0.0076, 0.7516, 0.3472], ["Ge", 0.2467, 0.5019, 0.3491], ["Si", 0.5034, 0.2484, 0.349], ["Ge", 0.7461, 0.9999, 0.3477], ["Si", 0.5041, 0.7491, 0.3497], ["Ge", 0.7463, 0.499, 0.3497], ["Si", 0.1223, 0.125, 0.3044], ["Ge", 0.3778, 0.375, 0.3044], ["Si", 0.1223, 0.625, 0.3044], ["Ge", 0.3778, 0.875, 0.3044], ["Si", 0.6223, 0.125, 0.3044], ["Ge", 0.8778, 0.375, 0.3044], ["Si", 0.6223, 0.625, 0.3044], ["Ge", 0.8778, 0.875, 0.3044], ["Si", 0.0027, 0.0, 0.2609], ["Ge", 0.2472, 0.25, 0.2609], ["Si", 0.0027, 0.5, 0.2609], ["Ge", 0.2472, 0.75, 0.2609], ["Si", 0.5027, 0.0, 0.2609], ["Ge", 0.7472, 0.25, 0.2609], ["Si", 0.5027, 0.5, 0.2609], ["Ge", 0.7472, 0.75, 0.2609], ["Si", 0.1223, 0.375, 0.2174], ["Ge", 0.3778, 0.125, 0.2174], ["Si", 0.1223, 0.875, 0.2174], ["Ge", 0.3778, 0.625, 0.2174], ["Si", 0.6223, 0.375, 0.2174], ["Ge", 0.8778, 0.125, 0.2174], ["Si", 0.6223, 0.875, 0.2174], ["Ge", 0.8778, 0.625, 0.2174], ["Si", 0.0027, 0.25, 0.1739], ["Ge", 0.2472, 0.0, 0.1739], ["Si", 0.0027, 0.75, 0.1739], ["Ge", 0.2472, 0.5, 0.1739], ["Si", 0.5027, 0.25, 0.1739], ["Ge", 0.7472, 0.0, 0.1739], ["Si", 0.5027, 0.75, 0.1739], ["Ge", 0.7472, 0.5, 0.1739], ["Si", 0.1223, 0.125, 0.1305], ["Ge", 0.3778, 0.375, 0.1305], ["Si", 0.1223, 0.625, 0.1305], ["Ge", 0.3778, 0.875, 0.1305], ["Si", 0.6223, 0.125, 0.1305], ["Ge", 0.8778, 0.375, 0.1305], ["Si", 0.6223, 0.625, 0.1305], ["Ge", 0.8778, 0.875, 0.1305], ["Si", 0.0054, 0.9986, 0.0867], ["Ge", 0.2505, 0.2476, 0.083], ["Si", 0.0084, 0.5016, 0.087], ["Ge", 0.2441, 0.7521, 0.0882], ["Si", 0.5039, 0.0009, 0.0828], ["Ge", 0.7453, 0.25, 0.0901], ["Si", 0.5024, 0.5025, 0.0874], ["Ge", 0.7459, 0.7552, 0.0825], ["Si", 0.1212, 0.3779, 0.0408], ["Ge", 0.3876, 0.1315, 0.0357], ["Si", 0.1113, 0.8599, 0.0438], ["Ge", 0.3834, 0.6347, 0.0456], ["Si", 0.6256, 0.3756, 0.0473], ["Ge", 0.8731, 0.1291, 0.0476], ["Si", 0.6166, 0.8748, 0.0338], ["Ge", 0.8978, 0.6368, 0.0436], ["Si", 0.9726, 0.2683, 0.0033], ["Ge", 0.2591, 0.9701, 0.0029], ["Si", 0.0038, 0.7131, 0.9822], ["Ge", 0.2448, 0.5237, 0.0007], ["Si", 0.5332, 0.2611, 0.9947], ["Ge", 0.7333, 0.0366, 0.9962], ["Si", 0.4719, 0.755, 0.9917], ["Ge", 0.778, 0.4856, 0.0097], ["O", 0.2833, 0.5023, 0.945], ["O", 0.406, 0.3807, 0.5849], ["O", 0.2185, 0.7767, 0.8049], ["O", 0.0502, 0.6235, 0.6447], ["Hf", 0.6693, 0.5727, 0.622], ["O", 0.5829, 0.943, 0.6794], ["Hf", 0.141, 0.781, 0.6274], ["O", 0.8278, 0.1301, 0.6544], ["O", 0.7394, 0.2262, 0.8362], ["O", 0.7545, 0.7043, 0.8689], ["Hf", 0.3432, 0.6503, 0.8025], ["O", 0.242, 0.4899, 0.8084], ["Sr", 0.9975, 0.2389, 0.5101], ["O", 0.5681, 0.9281, 0.5709], ["O", 0.9864, 0.842, 0.9597], ["O", 0.8718, 0.3645, 0.9829], ["O", 0.5258, 0.6559, 0.6033], ["O", 0.1928, 0.0033, 0.9536], ["Sr", 0.7928, 0.2554, 0.916], ["Hf", 0.9837, 0.0437, 0.6838], ["O", 0.824, 0.9493, 0.6976], ["O", 0.0124, 0.2731, 0.811], ["O", 0.9394, 0.5071, 0.4807], ["O", 0.2175, 0.232, 0.4824], ["O", 0.2162, 0.1097, 0.7089], ["O", 0.02, 0.9237, 0.6361], ["O", 0.0918, 0.9417, 0.8791], ["O", 0.8129, 0.0206, 0.9485], ["Hf", 0.8266, 0.6755, 0.8046], ["O", 0.3405, 0.5954, 0.7426], ["Hf", 0.6868, 0.0736, 0.6956], ["O", 0.6741, 0.1706, 0.5814], ["Hf", 0.5811, 0.7603, 0.8352], ["O", 0.1345, 0.4272, 0.8799], ["O", 0.7216, 0.3195, 0.746], ["Hf", 0.0912, 0.7864, 0.8467], ["O", 0.8678, 0.4289, 0.6478], ["O", 0.0867, 0.1585, 0.6445], ["O", 0.7592, 0.693, 0.6534], ["O", 0.0167, 0.1789, 0.9669], ["O", 0.277, 0.2714, 0.7885], ["Hf", 0.2418, 0.2539, 0.6645], ["O", 0.0239, 0.0328, 0.4751], ["O", 0.37, 0.1578, 0.6324], ["O", 0.6056, 0.5238, 0.6842], ["O", 0.8697, 0.4366, 0.8773], ["O", 0.5425, 0.8964, 0.8713], ["Hf", 0.3069, 0.3075, 0.5341], ["O", 0.2664, 0.7939, 0.6682], ["Hf", 0.8755, 0.6405, 0.5275], ["Hf", 0.8249, 0.2063, 0.782], ["Hf", 0.1191, 0.0631, 0.5922], ["O", 0.5037, 0.9541, 0.4855], ["O", 0.5423, 0.5355, 0.4821], ["Hf", 0.01, 0.0142, 0.9382], ["O", 0.9795, 0.0395, 0.5565], ["O", 0.474, 0.1996, 0.5415], ["Sr", 0.9056, 0.5847, 0.7009], ["O", 0.6402, 0.4811, 0.8973], ["Hf", 0.1314, 0.5799, 0.915], ["O", 0.2281, 0.6805, 0.5825], ["Hf", 0.2689, 0.3348, 0.8481], ["Hf", 0.0194, 0.463, 0.6121], ["Hf", 0.4737, 0.5009, 0.9187], ["Hf", 0.3123, 0.4187, 0.7481], ["Sr", 0.3422, 0.9008, 0.903], ["O", 0.1889, 0.2069, 0.5629], ["O", 0.4214, 0.3829, 0.8731], ["Hf", 0.1336, 0.1917, 0.7556], ["O", 0.1372, 0.6042, 0.4514], ["Sr", 0.4201, 0.9213, 0.6273], ["O", 0.0274, 0.7527, 0.5103], ["Hf", 0.0621, 0.0986, 0.8439], ["Sr", 0.7764, 0.885, 0.62], ["Sr", 0.6119, 0.409, 0.8235], ["Sr", 0.3487, 0.5492, 0.6324], ["Hf", 0.5085, 0.248, 0.6053], ["O", 0.0145, 0.6242, 0.8598], ["O", 0.4878, 0.6667, 0.9515], ["O", 0.4532, 0.6296, 0.8548], ["O", 0.1567, 0.0491, 0.7935], ["Sr", 0.2378, 0.8987, 0.7394], ["O", 0.1421, 0.6474, 0.9802], ["O", 0.1744, 0.3939, 0.6308], ["O", 0.8846, 0.8784, 0.4469], ["O", 0.3877, 0.3639, 0.6882], ["O", 0.2293, 0.4653, 0.5263], ["O", 0.9375, 0.1102, 0.8902], ["Hf", 0.7935, 0.5768, 0.9093], ["O", 0.905, 0.0492, 0.8071], ["O", 0.0157, 0.5593, 0.5596], ["O", 0.9278, 0.3155, 0.5798], ["O", 0.72, 0.8518, 0.8038], ["O", 0.2123, 0.7185, 0.892], ["O", 0.4854, 0.3904, 0.7632], ["O", 0.6017, 0.224, 0.6697], ["O", 0.9608, 0.6184, 0.9415], ["O", 0.7248, 0.0688, 0.7568], ["O", 0.3895, 0.3713, 0.4566], ["O", 0.8283, 0.7378, 0.7453], ["Sr", 0.652, 0.3932, 0.5266], ["O", 0.7486, 0.5619, 0.5624], ["Hf", 0.1683, 0.6345, 0.5266], ["O", 0.9198, 0.5253, 0.787], ["Hf", 0.8635, 0.9178, 0.7618], ["O", 0.7639, 0.9994, 0.5136], ["O", 0.7495, 0.7115, 0.4843], ["O", 0.9547, 0.8148, 0.8093], ["O", 0.7268, 0.5709, 0.967], ["O", 0.9617, 0.1722, 0.7328], ["Hf", 0.9193, 0.9159, 0.5168], ["Hf", 0.9978, 0.4462, 0.8352], ["Hf", 0.7967, 0.2764, 0.6182], ["O", 0.224, 0.9237, 0.5928], ["O", 0.6629, 0.6109, 0.797], ["O", 0.2972, 0.7297, 0.4911], ["O", 0.6443, 0.3838, 0.6092], ["O", 0.2015, 0.1835, 0.8696], ["O", 0.4942, 0.3631, 0.9609], ["O", 0.4678, 0.7752, 0.7857], ["Hf", 0.5774, 0.3681, 0.7101], ["O", 0.0268, 0.9282, 0.7301], ["O", 0.3763, 0.8641, 0.9791], ["Sr", 0.5275, 0.7379, 0.5233], ["O", 0.6351, 0.166, 0.9756], ["Hf", 0.6062, 0.0547, 0.5323], ["O", 0.6173, 0.1276, 0.4544], ["Sr", 0.7413, 0.0007, 0.861], ["Sr", 0.6133, 0.7309, 0.7226], ["O", 0.7886, 0.2796, 0.4838], ["O", 0.8519, 0.7964, 0.559], ["O", 0.1668, 0.3448, 0.7186]]}, "structure_after_r2scan": {"lattice_angstrom": [[11.106, 0.0, 0.0], [0.0, 11.106, 0.0], [0.0, 0.0, 31.923]], "sites_fractional": [["Si", 0.982, 0.9779, 0.4299], ["Ge", 0.2676, 0.2718, 0.4318], ["Si", 0.0103, 0.5248, 0.4371], ["Ge", 0.2405, 0.7221, 0.4377], ["Si", 0.5269, 0.0141, 0.4384], ["Ge", 0.7335, 0.2306, 0.4348], ["Si", 0.4808, 0.4753, 0.4389], ["Ge", 0.7691, 0.7631, 0.4307], ["Si", 0.1144, 0.3783, 0.3935], ["Ge", 0.3819, 0.1191, 0.3943], ["Si", 0.127, 0.8678, 0.3934], ["Ge", 0.3831, 0.6176, 0.3931], ["Si", 0.6183, 0.3722, 0.3935], ["Ge", 0.8775, 0.1233, 0.39], ["Si", 0.6209, 0.8756, 0.3922], ["Ge", 0.8836, 0.6247, 0.3887], ["Si", 0.0024, 0.2506, 0.3481], ["Ge", 0.2482, 0.9987, 0.3496], ["Si", 0.0063, 0.7513, 0.3468], ["Ge", 0.2443, 0.5003, 0.3487], ["Si", 0.502, 0.2473, 0.3486], ["Ge", 0.7455, 0.9989, 0.3472], ["Si", 0.5015, 0.7482, 0.3488], ["Ge", 0.7448, 0.4974, 0.349], ["Si", 0.1223, 0.125, 0.3044], ["Ge", 0.3778, 0.375, 0.3044], ["Si", 0.1223, 0.625, 0.3044], ["Ge", 0.3778, 0.875, 0.3044], ["Si", 0.6223, 0.125, 0.3044], ["Ge", 0.8778, 0.375, 0.3044], ["Si", 0.6223, 0.625, 0.3044], ["Ge", 0.8778, 0.875, 0.3044], ["Si", 0.0027, 0.0, 0.2609], ["Ge", 0.2472, 0.25, 0.2609], ["Si", 0.0027, 0.5, 0.2609], ["Ge", 0.2472, 0.75, 0.2609], ["Si", 0.5027, 0.0, 0.2609], ["Ge", 0.7472, 0.25, 0.2609], ["Si", 0.5027, 0.5, 0.2609], ["Ge", 0.7472, 0.75, 0.2609], ["Si", 0.1223, 0.375, 0.2174], ["Ge", 0.3778, 0.125, 0.2174], ["Si", 0.1223, 0.875, 0.2174], ["Ge", 0.3778, 0.625, 0.2174], ["Si", 0.6223, 0.375, 0.2174], ["Ge", 0.8778, 0.125, 0.2174], ["Si", 0.6223, 0.875, 0.2174], ["Ge", 0.8778, 0.625, 0.2174], ["Si", 0.0027, 0.25, 0.1739], ["Ge", 0.2472, 0.0, 0.1739], ["Si", 0.0027, 0.75, 0.1739], ["Ge", 0.2472, 0.5, 0.1739], ["Si", 0.5027, 0.25, 0.1739], ["Ge", 0.7472, 0.0, 0.1739], ["Si", 0.5027, 0.75, 0.1739], ["Ge", 0.7472, 0.5, 0.1739], ["Si", 0.1223, 0.125, 0.1305], ["Ge", 0.3778, 0.375, 0.1305], ["Si", 0.1223, 0.625, 0.1305], ["Ge", 0.3778, 0.875, 0.1305], ["Si", 0.6223, 0.125, 0.1305], ["Ge", 0.8778, 0.375, 0.1305], ["Si", 0.6223, 0.625, 0.1305], ["Ge", 0.8778, 0.875, 0.1305], ["Si", 0.005, 0.9971, 0.0869], ["Ge", 0.2488, 0.2482, 0.0834], ["Si", 0.0067, 0.5026, 0.0869], ["Ge", 0.2435, 0.7516, 0.0883], ["Si", 0.5005, 0.0015, 0.0829], ["Ge", 0.7446, 0.2502, 0.0906], ["Si", 0.5007, 0.5025, 0.0878], ["Ge", 0.745, 0.755, 0.083], ["Si", 0.1174, 0.3758, 0.0403], ["Ge", 0.3804, 0.1292, 0.0354], ["Si", 0.1063, 0.855, 0.0435], ["Ge", 0.3798, 0.6316, 0.045], ["Si", 0.6201, 0.3724, 0.048], ["Ge", 0.8717, 0.1264, 0.0482], ["Si", 0.6118, 0.8723, 0.0343], ["Ge", 0.8924, 0.6342, 0.0433], ["Si", 0.9664, 0.2659, 0.0034], ["Ge", 0.252, 0.9664, 0.0035], ["Si", 0.9995, 0.7118, 0.9836], ["Ge", 0.2388, 0.5238, 0.0007], ["Si", 0.5267, 0.2576, 0.9965], ["Ge", 0.7277, 0.0343, 0.9986], ["Si", 0.4645, 0.7544, 0.9917], ["Ge", 0.7705, 0.482, 0.0116], ["O", 0.2775, 0.5009, 0.9454], ["O", 0.3997, 0.3793, 0.5826], ["O", 0.193, 0.7602, 0.8012], ["O", 0.0389, 0.6178, 0.6441], ["Hf", 0.653, 0.5717, 0.6205], ["O", 0.57, 0.9392, 0.6785], ["Hf", 0.1308, 0.7756, 0.6277], ["O", 0.8181, 0.1256, 0.6541], ["O", 0.7332, 0.2256, 0.8343], ["O", 0.7417, 0.6917, 0.8699], ["Hf", 0.3286, 0.645, 0.8095], ["O", 0.2325, 0.4823, 0.8099], ["Sr", 0.991, 0.2336, 0.5103], ["O", 0.5637, 0.9214, 0.5687], ["O", 0.9764, 0.8385, 0.9598], ["O", 0.8635, 0.3618, 0.9847], ["O", 0.5085, 0.662, 0.6066], ["O", 0.1797, 0.0014, 0.9549], ["Sr", 0.7858, 0.249, 0.9191], ["Hf", 0.973, 0.041, 0.6842], ["O", 0.8125, 0.9449, 0.6967], ["O", 0.0053, 0.267, 0.8116], ["O", 0.9333, 0.5077, 0.4794], ["O", 0.2123, 0.2297, 0.4809], ["O", 0.2026, 0.1054, 0.7093], ["O", 0.0135, 0.9197, 0.6371], ["O", 0.0787, 0.9335, 0.8784], ["O", 0.8054, 0.0178, 0.9505], ["Hf", 0.8027, 0.6674, 0.8047], ["O", 0.3599, 0.5895, 0.7509], ["Hf", 0.6747, 0.0677, 0.6949], ["O", 0.6634, 0.1666, 0.5806], ["Hf", 0.5676, 0.7586, 0.8416], ["O", 0.1258, 0.4217, 0.8812], ["O", 0.7149, 0.3071, 0.7418], ["Hf", 0.0736, 0.7785, 0.8451], ["O", 0.8595, 0.4211, 0.6476], ["O", 0.0771, 0.155, 0.6446], ["O", 0.758, 0.6866, 0.6466], ["O", 0.0032, 0.18, 0.9648], ["O", 0.2716, 0.2654, 0.7902], ["Hf", 0.2309, 0.2514, 0.6656], ["O", 0.0197, 0.0303, 0.4749], ["O", 0.3563, 0.1616, 0.6318], ["O", 0.6042, 0.5209, 0.6848], ["O", 0.866, 0.4262, 0.8821], ["O", 0.5317, 0.8957, 0.8769], ["Hf", 0.2971, 0.3025, 0.533], ["O", 0.2557, 0.7767, 0.669], ["Hf", 0.8624, 0.6375, 0.5265], ["Hf", 0.8159, 0.2002, 0.7799], ["Hf", 0.1159, 0.0582, 0.5931], ["O", 0.4993, 0.9516, 0.4833], ["O", 0.5368, 0.533, 0.4805], ["Hf", 0.998, 0.0104, 0.9383], ["O", 0.9781, 0.0304, 0.557], ["O", 0.4642, 0.1952, 0.5401], ["Sr", 0.8827, 0.585, 0.6981], ["O", 0.6342, 0.4704, 0.8989], ["Hf", 0.1253, 0.5774, 0.915], ["O", 0.2138, 0.6774, 0.5814], ["Hf", 0.2576, 0.326, 0.8502], ["Hf", 0.0071, 0.4584, 0.6116], ["Hf", 0.467, 0.4975, 0.9189], ["Hf", 0.3122, 0.4129, 0.7507], ["Sr", 0.3218, 0.908, 0.9027], ["O", 0.1808, 0.2009, 0.5619], ["O", 0.4106, 0.3744, 0.8742], ["Hf", 0.1265, 0.1905, 0.7566], ["O", 0.1319, 0.6013, 0.4504], ["Sr", 0.4204, 0.8864, 0.6248], ["O", 0.0158, 0.748, 0.5089], ["Hf", 0.0485, 0.0921, 0.8434], ["Sr", 0.7682, 0.8831, 0.6186], ["Sr", 0.6, 0.4004, 0.8248], ["Sr", 0.3302, 0.5416, 0.6295], ["Hf", 0.4973, 0.2438, 0.6038], ["O", 0.0046, 0.616, 0.8607], ["O", 0.4844, 0.6636, 0.9525], ["O", 0.4442, 0.6197, 0.861], ["O", 0.1455, 0.0437, 0.7935], ["Sr", 0.2231, 0.8938, 0.74], ["O", 0.1389, 0.6484, 0.9796], ["O", 0.1617, 0.3881, 0.6308], ["O", 0.8783, 0.88, 0.4461], ["O", 0.379, 0.3664, 0.6881], ["O", 0.2148, 0.4596, 0.5267], ["O", 0.9232, 0.1021, 0.8895], ["Hf", 0.7871, 0.5686, 0.9113], ["O", 0.8923, 0.0414, 0.8061], ["O", 0.9999, 0.5558, 0.5592], ["O", 0.9142, 0.3123, 0.5787], ["O", 0.701, 0.8461, 0.8071], ["O", 0.2066, 0.7107, 0.8871], ["O", 0.4823, 0.3686, 0.7624], ["O", 0.5904, 0.2179, 0.6678], ["O", 0.956, 0.616, 0.9424], ["O", 0.7129, 0.0609, 0.7564], ["O", 0.383, 0.3724, 0.4549], ["O", 0.798, 0.7307, 0.7455], ["Sr", 0.6415, 0.3878, 0.5249], ["O", 0.7242, 0.5657, 0.5594], ["Hf", 0.1553, 0.6298, 0.5253], ["O", 0.8929, 0.5132, 0.7909], ["Hf", 0.8461, 0.9085, 0.761], ["O", 0.759, 0.0004, 0.5141], ["O", 0.7415, 0.7119, 0.4822], ["O", 0.9347, 0.8019, 0.8083], ["O", 0.7202, 0.5662, 0.9682], ["O", 0.9548, 0.1699, 0.7329], ["Hf", 0.9132, 0.9136, 0.516], ["Hf", 0.9843, 0.4391, 0.8374], ["Hf", 0.7856, 0.2721, 0.6177], ["O", 0.2204, 0.9187, 0.5955], ["O", 0.6359, 0.6073, 0.7985], ["O", 0.2876, 0.7257, 0.4912], ["O", 0.6343, 0.3814, 0.6087], ["O", 0.1908, 0.1722, 0.8702], ["O", 0.4865, 0.3558, 0.9617], ["O", 0.4445, 0.7804, 0.7958], ["Hf", 0.5694, 0.3613, 0.7078], ["O", 0.0105, 0.9214, 0.7308], ["O", 0.3665, 0.8607, 0.9783], ["Sr", 0.5282, 0.7333, 0.5201], ["O", 0.6294, 0.162, 0.9778], ["Hf", 0.5984, 0.0511, 0.531], ["O", 0.6148, 0.126, 0.4536], ["Sr", 0.7269, 0.0041, 0.8598], ["Sr", 0.57, 0.7094, 0.7314], ["O", 0.784, 0.2781, 0.4836], ["O", 0.8422, 0.7936, 0.5574], ["O", 0.1639, 0.343, 0.7208]]}, "definitions": "The barrier for holes is the channel's valence edge less the insulator's, and that for electrons is the insulator's conduction edge less the channel's. By our own rule, the glass's valence edge passes over one filled level for every 20 anions, which in oxides usually puts it 0.2 to 0.7 eV under the highest, and with nitrogen can put it further. Its conduction edge passes over up to as many empty levels that are spread over fewer than ten atoms.", "run_times": ["r²SCAN and HSE06 on the channel's crystal in our DFT code (8 atoms): 40 s on 16 vCPUs (AMD EPYC).", "melt, quench and vibrations of the glass with PET-MAD, 6 runs (100 atoms): 2,120 to 2,501 s each on 4 vCPUs (AMD EPYC).", "r²SCAN relaxation of the glass in our DFT code, 6 runs (100 atoms): 233 to 700 s each on 16 vCPUs (AMD EPYC, Intel Xeon).", "levels of the glass in our DFT code, once with HSE06 and twice with dielectric-dependent PBE0, 6 runs (100 atoms): 541 to 2,048 s each on 16 vCPUs (AMD EPYC, Intel Xeon).", "melt and quench of the insulator on the channel with PET-MAD, 10 runs (220 atoms): 508 to 1,295 s each on 16 vCPUs (AMD EPYC, Intel Xeon).", "r²SCAN relaxation of the stack in our DFT code, 10 runs (220 atoms): 274 to 540 s each on 16 vCPUs (AMD EPYC, Intel Xeon)."]}